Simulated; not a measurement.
{"film": "amorphous In–Ga–Zn oxide (In:Ga:Zn = 5:1:3)", "defect": "one H in an oxygen vacancy", "method": "Plane-wave PAW DFT in VASP 6.6.1, with the potentials In_d, Ga_d_GW, Zn, O and H, at 450 eV, in a periodic amorphous cell of about 72 metal atoms, made self-consistent at the one k-point (¼, ¼, ¼). Each run begins with a rough one in PBEsol, which in a charged cell gives a BRMIX warning, as it starts from neutral atoms. Every run is a single point at a structure that r²SCAN relaxed in our DFT code, in a cell that a learned potential had quenched. A defect's structure is a minimum from a search about one site. It needn't be the lowest there, nor its charge the stable one. The cell has one defect for about 100 O, and a uniform background cancels any charge. Its O are matched to the perfect film's by the least movement, which also names any vacant site, and a distance from the defect is from the nearest of that site and its H. r²SCAN and LAK are meta-GGAs, and HSE06 is a screened hybrid. A shift is a core electron's binding energy, as XPS sees it, less its element's mean in the perfect cell. An initial-state shift has no hole, and is that of the depth of r²SCAN's 1s level, for the metals too. A shift with the hole comes from the cost in total energy of taking an electron from one atom's O 1s, In 3d, Ga 2p or Zn 2p shell and out of the cell, while the valence electrons relax, without spin, and the atoms and the other core electrons are held. That cost less the 1s level's depth is set against its mean over eight O, or two atoms of that metal, drawn at random from the perfect cell, and the difference is added to the initial-state shift. A defect's cell is aligned with the perfect one on the levels of the half of the atoms that lie furthest from the defect. The atoms described are any hydroxyl's O, the nearest metal to any H on metal and, where electrons are trapped, the nearby metal or pair of metals whose spheres gain most s electrons in r²SCAN. Beside an H, those must also match the metals that hold the electrons in our DFT code. If that leaves no O or no metal, the most changed one is added, which is that within 4 Å whose 1s level the defect moves most, up or down. In, Ga and Zn count as bonded to O within 2.65, 2.35 and 2.5 Å, and to H within 2.45, 2.2 and 2.25, and H to O within 1.3.", "film's_making": "The film is modelled by 6 cubic, periodic and stoichiometric cells of 168 atoms, with no surface and no hydrogen of their own. A learned potential cooled each from a melt, at 10 K/ps from 1,900 to 700 K, at no pressure. 2 more of this film's cells were dropped for beginning to crystallise. r²SCAN relaxed the cells to zero pressure, though a cube keeps a shear stress of about 1 GPa, and aged them: it put a vacancy (neutral, and +2) or a proton at each O, or a hydride beside each metal atom, relaxed, undid that and relaxed again, and kept any form that was over 0.04 eV lower with no O–O or metal–metal bond. A wider search can still find lower ones. A sputtered or ALD film isn't made so, and its structure may differ.", "known_errors": "An initial-state shift can have the wrong sign beside a defect: in our first 450 or so defects, r²SCAN's hole added 0.4 to 1.0 eV at a hydroxyl, and took 0.3 to 1.0 eV from a metal with trapped electrons, 0.2 ± 0.1 from a hydride's metal and 0.1 ± 0.2 from an O beside a vacancy. Beside a charged defect that was alone, with no free carriers, the shifts would be roughly 0.2 eV higher for each positive charge and lower for each negative one, which can be 100% of them, and that isn't added. The few drawn atoms leave the zero of the shifts with a hole unsure by about 0.04 eV, or 8% of a shift of 0.5 eV. In five defects' cells, a cutoff of 600 eV or four k-points moved r²SCAN's shifts by at most 0.01 eV, or 2% of their mean size. Between gases, such shifts were within about 5% of those of PySCF with all electrons, though each metal had only two or three gases. No larger cell was tried, and no second code has repeated a film.", "lab_check": "Against hydroxyls' measured O 1s shifts in eight crystalline hydroxides and oxyhydroxides, r²SCAN's were 14% (0.16 eV) off on average, mostly too small, which passes our bar of 25%. LAK's and HSE06's were 12% off. In amorphous InGaZnO₄, ZnGa₂O₄ and ZnAl₂O₄, seven separations of O 1s from a metal's line, less the same in that metal's own oxide, were 92% (0.23 eV) off in r²SCAN, which misses that bar, though the sources themselves scatter by 0.1 to 0.3 eV. The shifts of metal–metal bonds in GaSe and InSe had the right sign and were 33% too small, but are too few for a test. No shift at a vacancy or a hydride was checked.", "series": "XPS shifts: single H atoms in oxygen vacancies in amorphous In–Ga–Zn oxide (In:Ga:Zn = 5:1:3)", "cell": {"name": "cell 1, site 108", "atoms_with_no_defect": "In40 Ga8 Zn24 O96", "side_Å": 12.89, "film's_density_g/cm³": 6.31}, "charge": "−1", "hydrogen_is": "H on metal", "metals_about_the_vacant_site_in_the_perfect_film": "In2GaZn", "atoms_within_4_Å_of_the_defect_or_described_below,_by_their_numbers_in_this_cell,_xyz_in_Å": "the vacant site: 0.00 0.31 0.61; H 167: 0.00 0.00 0.00; Ga 41: -1.08 -1.23 -0.15; In 29: 1.83 0.27 -0.69; In 26: 0.03 0.79 2.72; Zn 62: -0.29 2.57 0.92; O 90: -1.39 -1.06 -1.95; O 89: 1.61 2.37 0.07; O 154: -0.25 -2.66 0.58; O 159: 1.68 -1.68 -1.58; O 147: 0.83 1.32 -2.47; O 153: -2.71 -0.85 0.78; In 31: -1.39 1.08 -2.39; O 137: 2.55 -1.36 0.97; O 143: -1.02 2.74 -1.00; Zn 55: 1.59 -2.91 -0.05; O 80: -1.52 -0.55 3.61; O 141: 1.79 0.02 3.58; Zn 58: 3.16 -0.03 2.25; O 133: -3.31 0.92 -1.38; Ga 40: -3.02 -0.60 2.58; O 104: -2.37 3.11 1.46; In 5: 0.89 3.37 -1.78", "about_this_form": ["A wider search in r²SCAN has since found a lower form at this site and charge.", "In r²SCAN this form's highest filled level lies over the conduction edge or within 0.3 eV of it, so in a larger cell the band may take its electrons.", "Its H is bonded as at charge +1, and metals nearby trap the two further electrons. Except in Ga-rich films with no In, such forms nearly always lie over their site's form at +1 in HSE06, even with the Fermi level at the conduction edge."], "atoms": [{"line": "O 1s of atom 154", "is": "the most changed O within 4 Å", "neighbours_(and_how_many_O_each_metal_has)": "Ga at 1.80 Å (3 O), Zn at 1.91 Å (4 O), Zn at 1.96 Å (4 O)", "from_the_defect_Å": 2.73, "in_the_perfect_film": "Ga at 1.88 Å (4 O), Zn at 1.97 Å (4 O), Zn at 2.13 Å (4 O), In at 2.24 Å (6 O)", "moved_from_there_Å": 0.25, "initial-state_shift_in_r²SCAN_eV": -0.39, "of_which_the_change_from_the_perfect_film_eV": -0.83, "shift_with_the_hole_eV": {"r²SCAN": -0.11, "LAK": -0.13, "HSE06": -0.16}}, {"line": "Ga 2p of atom 41", "is": "the nearest metal to an H on metal", "neighbours": "O at 1.80, 1.84 and 1.91 Å; H at 1.65 Å; nearest metal Zn at 3.15 Å", "from_the_defect_Å": 1.65, "in_the_perfect_film": "O at 1.80, 1.88, 1.88 and 1.92 Å; nearest metal In at 2.91 Å", "moved_from_there_Å": 0.26, "initial-state_shift_in_r²SCAN_eV": 0.05, "of_which_the_change_from_the_perfect_film_eV": -0.14, "shift_with_the_hole_eV": {"r²SCAN": -0.2, "LAK": -0.23, "HSE06": -0.24}}, {"line": "In 3d of atom 26", "is": "a metal with a share of the trapped electrons", "neighbours": "O at 2.10, 2.23 and 2.26 Å; nearest metal Zn at 2.55 Å", "from_the_defect_Å": 2.17, "in_the_perfect_film": "O at 2.11, 2.16, 2.16, 2.19, 2.24 and 2.26 Å; nearest metal Ga at 2.91 Å", "moved_from_there_Å": 1.95, "s_electrons_gained_in_r²SCAN": 0.29, "initial-state_shift_in_r²SCAN_eV": 0.07, "of_which_the_change_from_the_perfect_film_eV": 0.17, "shift_with_the_hole_eV": {"r²SCAN": -0.48, "LAK": -0.51, "HSE06": -0.54}}, {"line": "Zn 2p of atom 62", "is": "a metal with a share of the trapped electrons", "neighbours": "O at 1.98, 2.06, 2.09 and 2.22 Å; nearest metal In at 2.55 Å", "from_the_defect_Å": 2.3, "in_the_perfect_film": "O at 2.01, 2.06, 2.10, 2.14 and 2.21 Å; nearest metal Zn at 2.96 Å", "moved_from_there_Å": 0.15, "s_electrons_gained_in_r²SCAN": 0.07, "initial-state_shift_in_r²SCAN_eV": 0.11, "of_which_the_change_from_the_perfect_film_eV": 0.08, "shift_with_the_hole_eV": {"r²SCAN": -0.4, "LAK": -0.44, "HSE06": -0.47}}], "other_atoms_within_4_Å": {"columns": "the atom (and its neighbours), its distance from the defect in Å, its initial-state shift in r²SCAN, and the change in that from the perfect film, in eV", "rows": ["In 29 (5 O and 1 H, was 6 O) 1.98 0.34 0.14", "O 90 (InGaZn) 2.62 -0.20 -0.21", "O 89 (In3Zn) 2.67 -0.16 -0.01", "O 159 (InGaZn) 2.85 -0.45 -0.47", "O 147 (In4) 2.92 -0.28 -0.05", "O 153 (InGa2) 2.95 0.50 -0.03", "In 31 (6 O) 2.97 0.14 0.28", "O 137 (InZn3) 3.05 -0.49 -0.22", "O 143 (In2Zn2) 3.09 -0.10 0.08", "Zn 55 (4 O) 3.31 -0.38 -0.35", "O 80 (In2GaZn) 3.47 0.23 -0.41", "O 141 (In2Zn2) 3.47 -0.22 0.18", "Zn 58 (4 O) 3.58 -0.01 -0.04", "O 133 (In3) 3.70 -0.77 0.04", "Ga 40 (4 O) 3.72 0.30 -0.01", "O 104 (InZn3) 3.77 -0.07 -0.18", "In 5 (6 O) 3.91 -0.15 -0.02"]}, "initial-state_shifts_in_r²SCAN_of_the_cell's_95_O": {"mean_change_from_the_perfect_film_of_the_12_within_4_Å_eV": -0.17, "greatest_eV": {"here": 1.21, "at_the_same_sites_in_the_perfect_film": 1.18}, "number_over_+0.8_eV": {"here": 3, "at_the_same_sites_in_the_perfect_film": 2}}, "rough_addition_to_the_shifts_beside_the_defect_if_it_were_alone,_with_no_background_or_free_carriers,_as_a_point_charge_in_the_film's_calculated_static_permittivity_eV": -0.18, "mean_seconds_for_one_hole_on_16_vCPUs,_with_the_last_two_starting_from_r²SCAN's_orbitals": {"the start in PBEsol": 348, "r²SCAN": 544, "LAK": 688, "HSE06": 2882}, "run_times": ["r²SCAN ground state, with core levels and field gradients, in VASP, 2 runs (168 atoms): 720 to 762 s each on 16 vCPUs (AMD EPYC, Intel Xeon).", "single points with a core hole in r²SCAN, then LAK, then HSE06, in VASP, 4 runs (168 atoms): 3,707 to 5,261 s each on 16 vCPUs (AMD EPYC, Intel Xeon).", "LAK ground state, with core levels and field gradients, in VASP (168 atoms): 684 s on 16 vCPUs (Intel Xeon).", "HSE06 ground state, with core levels and field gradients, in VASP (168 atoms): 3,807 s on 16 vCPUs (AMD EPYC)."]}